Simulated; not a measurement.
{"formula": "La2NHTe", "space_group": "I-4m2", "property": "lattice thermal conductivity", "of": {"temperature_K": 600}, "method": {"name": "the phonons' Boltzmann equation with three-phonon, four-phonon and isotope scattering, and wave-like tunnelling between branches, on forces from r²SCAN", "program": "The DFT code, phono3py 4.13 and FourPhonon 1.3, with our own scripts for the force constants", "known_error": "In our test of r²SCAN near 300 K on 44 crystals that are bonded in three dimensions, it lay typically 13% above single crystals' measured values and 50% above polycrystals', and one in ten was off by a factor of 2. None of those was a metal or a magnet, or held hydrogen."}, "notes": ["The crystal is taken as perfectly ordered, and any mixing of its elements on one kind of site, as in a solid solution, would usually lower the conductivity, and greatly if their masses differ widely.", "The conductivity is a mean over directions, for the perfect lattice as it is at 0 K, whether or not that survives to this temperature.", "The force constants were fitted to the forces in 138 randomly displaced supercells, with Born charges found by perturbation theory with r²SCAN.", "The strongest bonds set the cubic forces' share, which says little of a loosely held atom.", "The carriers' medians are weighted by the heat that each mode carries, and that of the free path needn't be the product of the other two. These medians follow whichever modes still carry the heat, so more scattering can raise them.", "The carriers' speed along a direction is only its part that way, and the figures that name no direction are of the mean.", "Branches are counted from the lowest at each wavevector.", "The phonons' mesh has 2,890 wavevectors, and a listed mode's share of the heat is that of all its equivalent wavevectors together. The modes nearest Γ also stand for the longer waves that the mesh misses, so their shares, and those of the lowest frequencies, depend on the mesh. The four-phonon rates are sampled at random, so the lifetime and share of a mode that is scattered mostly that way can be far off.", "Tunnelling between branches is in the conductivity, and is left out of the shares of the heat and of the medians.", "Hydrogen's zero-point motion is large, and its effect on the force constants is left out. In our test, r²SCAN gave LiH 1.5 times its measured conductivity, and NaH 3 times a pressed pellet's.", "Wavevectors q are in the reciprocal axes of the conventional cell.", "The values leave out spin–orbit coupling.", "The remaining notes are on the crystal's structure and ground state.", "With spin–orbit coupling a gap in r²SCAN is usually too narrow, so it needn't be nearer the real one than the gap without."], "caution": "The crystal's structure or ground state is in some doubt; see the notes after the results.", "values": {"conductivity_W_per_m_K": 2.6, "conductivity_by_axis_W_per_m_K": {"a": 3.2, "b": 3.2, "c": 1.3}, "isotopically_pure_conductivity_W_per_m_K": 2.6, "conductivity_in_100_nm_grains_W_per_m_K": 2.1, "conductivity_by_axis_within_one_100_nm_grain_W_per_m_K": {"a": 2.7, "b": 2.7, "c": 1.0}, "frequency_below_which_heat_is_carried_in_100_nm_grains_cm-1": {"50%": 66, "90%": 140}, "percent_of_heat_by_the_lowest_three_branches_in_100_nm_grains": 69, "lattice_thermal_diffusivity_mm2_per_s": 1.5, "isochoric_heat_capacity_MJ_per_m3_K": 1.72, "heat_carriers": {"median_free_path_nm": 12, "median_speed_km_per_s": 2.1, "median_lifetime_ps": 5.4, "percent_of_heat_capacity_that_carries_half_the_heat": 3.0}, "heat_carriers_along_the_best_direction": {"median_speed_km_per_s": 1.5, "median_lifetime_ps": 5.1, "percent_of_heat_capacity_that_carries_half_the_heat": 2.4}, "heat_carriers_along_the_worst_direction": {"median_speed_km_per_s": 1.5, "median_lifetime_ps": 7.3, "percent_of_heat_capacity_that_carries_half_the_heat": 0.51}, "frequency_below_which_heat_is_carried_cm-1": {"50%": 59, "90%": 123}, "percent_of_heat_by_frequency_cm-1": {"0 to 50": 39, "50 to 100": 44, "100 to 150": 9, "150 to 200": 2, "200 to 250": 0, "250 to 300": 0, "300 to 350": 1, "over 350": 5}, "percent_of_heat_by_branch": {"1": 15, "2": 34, "3": 25, "4": 5, "5": 4, "6": 4, "7 to 15": 12}, "modes_that_carry_the_most_heat": [{"branch": 3, "at": "q = (1/17, 0, 0)", "equivalent_wavevectors": 4, "frequency_cm-1": 22, "speed_km_per_s": 4.6, "lifetime_ps": 45, "percent_of_heat": 3.9}, {"branch": 2, "at": "q = (1/17, 0, 1/5)", "equivalent_wavevectors": 8, "frequency_cm-1": 17, "speed_km_per_s": 2.4, "lifetime_ps": 77, "percent_of_heat": 3.2}, {"branch": 2, "at": "q = (1/17, 1/17, 0)", "equivalent_wavevectors": 4, "frequency_cm-1": 20, "speed_km_per_s": 2.9, "lifetime_ps": 77, "percent_of_heat": 2.3}, {"branch": 3, "at": "q = (0, 0, 1/5)", "equivalent_wavevectors": 2, "frequency_cm-1": 19, "speed_km_per_s": 3.9, "lifetime_ps": 42, "percent_of_heat": 1.4}, {"branch": 3, "at": "q = (2/17, 1/17, 1/5)", "equivalent_wavevectors": 16, "frequency_cm-1": 49, "speed_km_per_s": 3.9, "lifetime_ps": 7.1, "percent_of_heat": 1.2}, {"branch": 3, "at": "q = (2/17, 1/17, 0)", "equivalent_wavevectors": 8, "frequency_cm-1": 46, "speed_km_per_s": 4.1, "lifetime_ps": 12, "percent_of_heat": 1.1}, {"branch": 2, "at": "q = (1/17, 0, 0)", "equivalent_wavevectors": 4, "frequency_cm-1": 11, "speed_km_per_s": 2.2, "lifetime_ps": 50, "percent_of_heat": 1.0}, {"branch": 3, "at": "q = (2/17, 0, 0)", "equivalent_wavevectors": 4, "frequency_cm-1": 44, "speed_km_per_s": 4.3, "lifetime_ps": 18, "percent_of_heat": 1.0}], "heat_capacity_weighted_anharmonic_linewidth_percent_of_frequency": 4.0, "cubic_forces_at_classical_thermal_displacements_percent_of_harmonic": 22, "four_phonon_percent_of_heat_carrying_phonons_scattering": 16, "tunnelling_percent_of_conductivity": 5}, "structure": {"cell": {"a": 4.05, "c": 13.44}, "sites": [["La", "4e", 0, 0, 0.3465], ["N", "2c", 0, 0.5, 0.25], ["H", "2d", 0, 0.5, 0.75], ["Te", "2a", 0, 0, 0]], "relaxed_in": "r²SCAN", "starting_structure": "a calculated one from the Alexandria database"}, "ground_state": {"method": "r²SCAN", "program": "dft", "energy_above_hull_meV_per_atom": 0, "magnetic_order": "none"}, "notes_on_the_results": {"notes": ["The conductivity would be 25% higher without four-phonon scattering, and 5% lower in the relaxation-time approximation.", "Our own correction for the longest sound waves, which phono3py's mesh samples poorly, gives 6% of the conductivity.", "The grains' walls are taken to scatter every phonon. The conductivity in grains includes 0.14 W/(m K) of tunnelling, which was calculated again with the walls' scattering added to the modes' widths. The values by axis within one grain include tunnelling.", "Tunnelling isn't calculated again for the mean values without four-phonon scattering and with one isotope of each element, but is held at 0.14 W/(m K).", "By the fitted force constants, the lowest optical mode at Γ is 83 cm⁻¹, moving the atoms mostly perpendicular to c, with 65% of its kinetic energy on Te and 35% on La; and the lowest mode of the waves that double the cell, at the zone-boundary point q = (0, 0, 1), is 39 cm⁻¹, moving the atoms mostly perpendicular to c, with 94% of its kinetic energy on La. Under 40 cm⁻¹ the fit can be off by tens of cm⁻¹, and can hide a weak instability. A mode can be low because its atoms are heavy, so these shares needn't show which atom is held most loosely.", "A separate calculation of its harmonic spectrum, by frozen waves, found no imaginary mode at its own wavevectors.", "The remaining notes are on the crystal's structure and ground state.", "Without spin–orbit coupling, a narrow gap in r²SCAN of a compound of Sb, Te, Hg or Tl can be too wide as well as too narrow."]}, "run_times": {"this_property": ["Drawing of randomly displaced supercells: 1 s on 4 vCPUs (AMD EPYC).", "r²SCAN single point, 138 runs: from 15 s (20 atoms, 12 k-points) to 61 s (30 atoms, 12 k-points) on 4 vCPUs (Intel Xeon), summing to 75 min.", "r²SCAN single point, 4 runs (30 atoms): from 19 s (3×3×3 k-mesh) to 42 s (36 k-points) on 16 vCPUs (Intel Xeon), summing to 2.0 min.", "r²SCAN DFPT permittivity and Born charges with their ground state (5 atoms, 243 k-points, further k-points of its own for the field's response): 81 s on 4 vCPUs (Intel Xeon).", "phono3py and FourPhonon, phonon Boltzmann transport with three-phonon scattering and randomly sampled four-phonon processes, after a fit of force constants to given forces (5 atoms, 2,890 three-phonon q-points): 2.6 min on 16 vCPUs (AMD EPYC).", "Together these used 6.4 vCPU-hours."]}}